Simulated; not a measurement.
{"formula": "Cs3RbOs2O8", "space_group": "P-3m1", "property": "Mössbauer parameters", "of": {"nucleus": "189Os"}, "method": {"name": "r²SCAN", "program": "dft", "known_error": "These runs use the DFT code's usual PAW data, as the ground state did."}, "notes": ["The parameters are for atoms at rest. Velocities are for the γ ray of 36.2 keV. The coupling is eQVzz, for the ground level's tabulated quadrupole moment Q of +860 mb (Stone, IAEA, INDC(NDS)-0833, 2021).", "The hyperfine field rests on the calculated magnetic order, leaves out its orbital and dipolar parts, which can be as large, and isn't given as a value. It has hardly been tested at this nucleus, and may be several times off.", "The isomer shift is against a source of ¹⁸⁹Ir, from the density at the nucleus by a straight line that is fitted to the measured shifts of 5 sites. So few sites, none of them in an alloy, make the known error itself unsure, and three of them are complex ions, which we calculated in salts of our own choice. We haven't compared this nucleus's calculated couplings with measured ones.", "Spin–orbit coupling is left out, which can move the gradients at and beside Os. In our tests it moved some heavy elements' by next to nothing, and Bi's in Bi₂Se₃ by over half.", "The gradients are those of the magnetic state, whose order, uneven filling of the orbitals or slight distortion can give a site a gradient or an asymmetry that the structure's symmetry forbids.", "The gradient at Os depends on how its open d shell is filled, which spin–orbit coupling, left out here, can change. In our tests on four salts of Fe with nearly degenerate d orbitals, the splittings were mostly 1.6 to 3 times too large.", "The remaining notes are on the crystal's structure and ground state.", "With spin–orbit coupling a gap in r²SCAN is usually too narrow, so it needn't be nearer the real one than the gap without.", "The magnetic orders were compared without spin–orbit coupling, which is strong on Os, and can change which is lowest.", "r²SCAN can choose the wrong magnetic order, or give one to a crystal that really has none."], "caution": "The crystal's structure or ground state is in some doubt; see the notes after the results.", "structure": {"cell": {"a": 6.521, "c": 8.503}, "sites": [["Cs", "1a", 0, 0, 0], ["Cs", "2d", "1/3", "2/3", 0.3429], ["Rb", "1b", 0, 0, 0.5], ["Os", "2d", "1/3", "2/3", 0.7967], ["O", "2d", "1/3", "2/3", 1.0046], ["O", "6i", 0.187, 0.813, 0.7123]], "relaxed_in": "r²SCAN", "starting_structure": "a calculated one from the Alexandria database"}, "values": {"sites": {"Os": {"isomer_shift_mm_per_s": -1.57, "quadrupole_coupling_mm_per_s": -1.48, "Vzz_1e21_V_per_m2": -2.08, "asymmetry": 0.01, "Vzz_axis": "along c (towards a neighbouring O)", "contact_hyperfine_field_T": null}}}, "ground_state": {"method": "r²SCAN", "program": "dft", "energy_above_hull_meV_per_atom": 27, "magnetic_order": "antiferromagnetic"}, "notes_on_the_results": {"notes": ["At Os the calculation gives a contact hyperfine field of size 66.5 T.", "By Löwdin's projections in the DFT code, Os's d orbitals hold 5.71 electrons, and dxy + dx²−y² − (dxz + dyz)/2 − dz² is +0.19, with z along the axis of Vzz. These counts move charge from anions to cations, so they compare only between sites with like neighbours, and to about 0.03 electron. A positive imbalance makes Vzz more positive, but uneven p orbitals, which aren't counted, often outweigh it.", "The remaining notes are on the crystal's structure and ground state.", "Without a U, the gap in r²SCAN of a compound with moments on an open d shell can be several times too narrow."]}, "run_times": {"this_property": ["r²SCAN single point with electric field gradients (28 atoms, 72 k-points, spin-polarised): 32 s on 16 vCPUs (Intel Xeon).", "r²SCAN single point (28 atoms, 72 k-points, spin-polarised): 59 s on 16 vCPUs (Intel Xeon).", "Together these used 24 vCPU-minutes."]}}